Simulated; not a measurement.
{"formula": "K2CuHCl6", "space_group": "P2_1/c", "property": "relaxed structure and formation energy", "method": {"name": "r²SCAN+rVV10", "program": "dft"}, "notes": ["A learned potential took the relaxation's first steps, and DFT finished it. No distortion of lower symmetry was looked for, except any that an order of spins or orbitals brings, so the crystal may be unstable against one.", "The hull is built from a list of measured and predicted phases of these elements, in the same method. Most of those were relaxed by a learned potential and then loosely by DFT, which in a few left the potential's cell as it was.", "In our tests the cohesive energies of 22 transition metals missed by 0.4 eV per atom on average, and a compound carries its elements' errors in proportion.", "A label such as Cl1 counts that element's sites, in the structure's order.", "The formation energy is relative to bcc K, fcc Cu, H₂ molecules and Cl₂ molecules.", "Our list of phases has no other structure of this formula, so none was compared."], "caution": "Some of these results are doubtful; see the notes after them.", "values": {"formation_energy_eV_per_atom": -1.304, "energy_above_hull_meV_per_atom": 28, "cohesive_energy_eV_per_atom": 2.92, "band_gap_eV": 1.07, "gap_is_direct": false, "least_direct_gap_eV": 1.1, "density_g_per_cm3": 2.43, "volume_Å3_per_atom": 24.28, "magnetic_order": "none", "dimensions_of_bonding": 3, "is_polar": false, "nearest_neighbours_Å": {"H–Cl": 1.57, "Cu–Cl": 2.15, "K–Cl": 3.17}, "neighbours": {"K": "9 Cl at 3.17 to 3.56 Å", "Cu": "4 Cl (2 at 2.15 and 2 at 2.16 Å) [CuCl₄ square]", "H": "2 Cl at 1.57 Å (180° apart)", "Cl1": "1 Cu at 2.16 Å and 3 K (1 at 3.22, 1 at 3.23 and 1 at 3.26 Å)", "Cl2": "1 Cu at 2.15 Å and 3 K (1 at 3.17, 1 at 3.50 and 1 at 3.56 Å)", "Cl3": "1 H at 1.57 Å and 3 K (1 at 3.23, 1 at 3.26 and 1 at 3.48 Å)"}, "shortest_distances_of_other_pairs_Å": {"K–Cu": 4.0}, "lowest_mixture_of_other_formulas": [{"formula": "KCuCl3", "space_group": "P2_1/c", "share_of_atoms": 0.5, "formation_energy_eV_per_atom": -1.425, "structure_is_from": "the Materials Project"}, {"formula": "KCl3", "space_group": "Pnma", "share_of_atoms": 0.2, "formation_energy_eV_per_atom": -1.281, "structure_is_from": "our own calculations"}, {"formula": "KH3Cl4", "space_group": "R-3c", "share_of_atoms": 0.2, "formation_energy_eV_per_atom": -1.067, "structure_is_by_analogy": true}, {"formula": "KHCl2", "space_group": "I4/mcm", "share_of_atoms": 0.1, "formation_energy_eV_per_atom": -1.495, "structure_is_by_analogy": true}], "energy_above_that_mixture_meV_per_atom": 28}, "structure": {"cell": {"a": 7.643, "b": 6.255, "c": 11.363, "beta": 116.61}, "sites": [["K", "4e", 0.2637, -0.0132, 0.7656], ["Cu", "2a", 0, 0, 0], ["H", "2d", 0.5, 0, 0.5], ["Cl", "4e", 0.1431, 0.4899, 0.7129], ["Cl", "4e", 0.158, 0.2193, 0.4939], ["Cl", "4e", 0.4021, 0.6995, 0.0312]], "relaxed_in": "r²SCAN+rVV10", "before_relaxation": {"source": "a calculated one from the Alexandria database", "space_group": "P2_1/c", "cell": {"a": 8.829, "b": 6.12, "c": 11.354, "beta": 114.25}, "sites": [["K", "4e", 0.2694, 0.0016, 0.7832], ["Cu", "2a", 0, 0, 0], ["H", "2d", 0.5, 0, 0.5], ["Cl", "4e", 0.1076, 0.5047, 0.7106], ["Cl", "4e", 0.1673, 0.2344, 0.5046], ["Cl", "4e", 0.4203, 0.6906, 0.0477]]}}, "notes_on_the_results": {"notes": ["No moments survive from a start with parallel spins.", "The band gap is indirect, from the zone-boundary point k = (0.5, 0, −0.5) to Γ. The least direct gap lies at Γ. Here k is in the reciprocal axes of the conventional cell.", "At its size, the gap in r²SCAN+rVV10 is typically 20 to 40% too narrow, by our tests, and can be under half the real one."], "on_the_method": {"known_error": "On compounds with a large volume per atom in our tests, it missed measured formation enthalpies by 0.06 eV per atom and volumes by 1.7% on average. Its competing phases and elements may have used any of our builds. Put on one zero, their energies agreed within 0.13 meV per atom in nine of ten, but about one magnetic run in fifty ended in another state."}}, "run_times": {"relaxation_and_ground_state": ["The learned potential PET-MAD, first guess at the structure, which DFT may not use (20 atoms): 12 s on 4 vCPUs (Intel Xeon).", "r²SCAN+rVV10 single point, 2 runs (20 atoms): 5 s (80 k-points) and 15 s (24 k-points, spin-polarised) on 16 vCPUs.", "r²SCAN+rVV10 relaxation, 2 runs (20 atoms, 24 k-points): 4 s (2 steps) and 15 s (7 steps) on 16 vCPUs.", "r²SCAN+rVV10 single point with band energies, 2 runs (20 atoms, 24 k-points): 9 s (bands at 64 k-points) and 12 s (bands at 20 k-points) on 16 vCPUs.", "Together these used 17 vCPU-minutes."]}}